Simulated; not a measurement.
{"formula": "ErAl3", "space_group": "Pm-3m", "property": "optical response and colour of a metal", "method": {"name": "r²SCAN", "program": "our DFT code", "known_error": "In our tests on 21 metals, its reflectance near 633 nm missed the measured one by 4 percentage points in the median, but by 19 to 28 in copper, TiN and AuAl₂, and in an earlier test by 38 in VN."}, "notes": ["The spectrum is that of independent particles, without local fields or spin–orbit coupling. The free electrons' damping isn't calculated, but taken as 0.1 eV. The transitions between bands are smeared by 0.1 eV, and their lifetimes, which would smooth peaks and dips, are left out.", "A reflectance is a flat surface's at normal incidence, and the colour is that of its mirror reflection in daylight. They and ε are means over polarisations. The film is free-standing and has that mean ε, and the sunlight is AM1.5G. The sphere is far smaller than the wavelength, and a value for a range is a mean over photon energy.", "The 4f electrons of Er are held in the core, so every transition from or to them is missing.", "The lowest plasmon is taken as the first energy at which ε₁ rises through zero with an ε₂ under 2, or under 5 if that zero is sharp. The strongest peak of energy loss can lie far higher. Over 8 eV ε₁ often grazes zero, so the plasmon can be many eV wide, and another zero could have counted. Its energy hasn't been tested against measurement.", "The remaining notes are on the crystal's structure and ground state.", "Er is calculated as trivalent, with its 4f electrons held in the core, so their moment and levels are left out. Its PAW file is pslibrary's, regenerated with an added f projector that was set by agreement with VASP."], "values": {"unscreened_plasma_energy_of_free_electrons_eV": 6.1, "lowest_plasmon_eV": 15.33, "interband_onset_eV": null, "reflectance_percent": {"450 nm": 64, "550 nm": 62, "633 nm": 60, "650 nm": 60}, "permittivity_at_633_nm": {"ε1": 6.7, "ε2": 35}, "interband_ε2": {"0.5 eV": 4.2, "0.75 eV": 6.7, "1 eV": 12, "1.25 eV": 15, "1.5 eV": 16, "2 eV": 34, "3 eV": 22, "5 eV": 8.0}, "colour_CIELAB": {"L*": 83, "a*": -1, "b*": -2, "C*": 2}, "sunlight_absorbed_by_an_opaque_piece_percent": 40, "daylight_through_a_10_nm_film_percent": 12, "absorption_of_a_small_sphere_in_water_um2_per_um3": {"400 to 700 nm": 8.8, "700 to 1350 nm": 5.4}, "mean_interband_ε2_from_800_to_2500_nm": 11}, "structure": {"cell": {"a": 4.207}, "sites": [["Er", "1a", 0, 0, 0], ["Al", "3c", 0, 0.5, 0.5]], "relaxed_in": "r²SCAN", "starting_structure": "a calculated one from the Materials Project"}, "ground_state": {"method": "r²SCAN", "program": "our DFT code", "energy_above_hull_meV_per_atom": 0, "magnetic_order_without_4f_moments": "none"}, "notes_on_the_results": {"notes": ["The mean ε₁ first rises through zero at 1.11 eV, but with an ε₂ of 17 that is too damped to count as a plasmon. The lowest zero that is sharp, or has little loss, is the plasmon at 15.33 eV.", "Up to 8 eV, the mean ε₂ of the transitions between bands has a local peak of 36 at 1.9 eV. It is already over 1 at 0.3 eV, the lowest energy that is looked at, so no onset is given. A clear window, in which it stays under 1 just above the plasmon, is looked for only where the plasmon lies under 5 eV.", "Between 0.5 and 5 eV, a small sphere of it in water absorbs with its most prominent peak at 1.05 eV, where its cross-section for each volume is 7.0 μm² per μm³ and ε is −2.7 + 16i. By 5 eV that cross-section has risen further, to 63. The sphere's plasmon needs ε₁ near −3.5 and a small ε₂."]}, "run_times": {"this_property": ["Our DFT code, r²SCAN single point with independent-particle optics (4 atoms, 864 k-points, 28 empty bands): 16 s on 4 vCPUs (AMD EPYC)."]}}